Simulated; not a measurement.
{"formula": "SrTa2O6", "space_group": "P4/mmm", "property": "Seebeck coefficient against doping and temperature", "of": {"carriers": "holes"}, "method": {"name": "Boltzmann equation at a constant relaxation time, on r²SCAN's bands with spin–orbit coupling", "program": "The DFT code and BoltzTraP2 26.3.1", "known_error": "In our only tests with gaps over 1 eV in r²SCAN, on three oxides and TiCoSb, whose gaps reach 2.2 eV, it fell short of all 14 measured coefficients, typically by a third."}, "notes": ["BoltzTraP2 interpolated the bands from 192 k-points that symmetry leaves distinct, and misses further points near the edges by about 1 meV.", "Each mass is that of one parabolic band with as many holes and the same conductivity or Seebeck coefficient.", "The values without an axis are for grains of all orientations side by side.", "While one sign of carrier conducts, the coefficient depends on how the relaxation time changes with energy, and not on its length. The second set of values has scattering in proportion to the density of states, which in doped crystals missed measurements by more, nearly always falling short, and sometimes had the wrong sign.", "Doping only moves the Fermi level in the static crystal's bands, which is crude at 10²¹ per cm³. Phonon drag and polarons are left out, and whether the crystal can be so doped or so heated isn't calculated.", "The remaining notes are on the crystal's structure and ground state.", "The gap in r²SCAN is typically 20 to 30% too narrow, by our tests."], "caution": "Some of these results are doubtful; see the notes after them.", "values": {"net_doping_per_cm3": [1e+18, 1e+19, 1e+20, 1e+21], "seebeck_coefficient_microvolt_per_K": {"300 K": [709, 511, 315, 132], "600 K": [785, 586, 389, 194], "900 K": [825, 627, 429, 233]}, "seebeck_coefficient_with_scattering_by_density_of_states_microvolt_per_K": {"300 K": [645, 448, 259, 110], "600 K": [747, 549, 352, 166], "900 K": [795, 596, 399, 206]}, "seebeck_coefficient_by_axis_microvolt_per_K": {"a": {"300 K": [713, 515, 318, 136], "600 K": [796, 598, 400, 208], "900 K": [846, 648, 450, 255]}, "c": {"300 K": [705, 507, 311, 128], "600 K": [771, 572, 374, 176], "900 K": [795, 597, 398, 197]}}, "conductivity_over_relaxation_time_1e18_per_ohm_m_s": {"300 K": [0.014, 0.14, 1.4, 14], "600 K": [0.013, 0.13, 1.3, 13], "900 K": [0.013, 0.13, 1.2, 12]}, "conductivity_over_relaxation_time_by_axis_1e18_per_ohm_m_s": {"a": {"300 K": [0.011, 0.11, 1.1, 11], "600 K": [0.011, 0.11, 1.1, 11], "900 K": [0.011, 0.11, 1.1, 11]}, "c": {"300 K": [0.02, 0.2, 2.0, 19], "600 K": [0.018, 0.18, 1.8, 17], "900 K": [0.015, 0.15, 1.5, 14]}}, "fermi_level_below_the_valence_band_top_eV": {"300 K": [-0.14, -0.08, -0.02, 0.07], "600 K": [-0.34, -0.22, -0.1, 0.04], "900 K": [-0.56, -0.38, -0.2, -0.01]}, "conductivity_mass_in_electron_masses": {"300 K": [2.0, 2.0, 2.0, 2.0], "600 K": [2.1, 2.1, 2.1, 2.1], "900 K": [2.3, 2.3, 2.3, 2.3]}, "seebeck_mass_in_electron_masses": {"300 K": [5.3, 5.3, 5.3, 5.1], "600 K": [4.8, 4.8, 4.8, 4.6], "900 K": [4.4, 4.4, 4.4, 4.2]}, "highest_power_factor_over_relaxation_time_1e10_W_per_m_K2_s": {"300 K": 25, "600 K": 50, "900 K": 66}, "doping_at_that_power_factor_per_cm3": {"300 K": 8e+20, "600 K": 1e+21, "900 K": 1e+21}, "seebeck_coefficient_at_that_power_factor_microvolt_per_K": {"300 K": 152, "600 K": 194, "900 K": 233}, "gap_of_these_bands_eV": 2.61}, "structure": {"cell": {"a": 3.932, "c": 7.969}, "sites": [["Sr", "1a", 0, 0, 0], ["Ta", "2h", 0.5, 0.5, 0.2605], ["O", "1c", 0.5, 0.5, 0], ["O", "1d", 0.5, 0.5, 0.5], ["O", "4i", 0, 0.5, 0.2334]], "relaxed_in": "r²SCAN", "starting_structure": "a calculated one from the Open Quantum Materials Database"}, "ground_state": {"method": "r²SCAN", "program": "dft", "energy_above_hull_meV_per_atom": 27, "magnetic_order": "none"}, "notes_on_the_results": {"notes": ["The bands have a gap of 2.61 eV, against a gap of 2.66 eV without spin–orbit coupling.", "Within 0.3 eV of their top, the valence bands have maxima at M (one valley), at M (one valley, 0.02 eV lower), at M (one valley, 0.18 eV lower) and at M (one valley, 0.24 eV lower). Valleys with a barrier of under 15 meV between them count as one.", "The highest power factor is sought among the dopings of 10¹⁷ to 10²¹ per cm³ that give the coefficient the carriers' own sign, and leave the Fermi level within 0.5 eV of the gap. At 600 and 900 K it is still rising at one of those limits.", "The remaining notes are on the crystal's structure and ground state.", "The crystal lies 27 meV per atom above another structure of this formula, a measured one (COD 1534928) in space group Pnma."]}, "run_times": {"this_property": ["r²SCAN+SOC single point with band energies, 3 runs (9 atoms, 64 k-points): from 12 s (bands at 52 k-points) to 36 s (bands at 140 k-points) on 16 vCPUs (Intel Xeon), summing to 64 s.", "BoltzTraP2, band interpolation and Boltzmann transport (9 atoms, 10 bands, 192 irreducible k-points): 5 s on 4 vCPUs (AMD EPYC).", "BoltzTraP2, band interpolation and search for valleys (9 atoms, 10 bands, 192 irreducible k-points): 3 s on 4 vCPUs (AMD EPYC).", "Together these used 18 vCPU-minutes."]}}